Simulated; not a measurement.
{"material": "W(110) on Ga₂O₃(100) (β-gallia structure)", "family": "metal films on oxides and halides", "design": {"metal": "W(110)", "substrate": "Ga2O3(100)"}, "interface": "W(110) on Ga₂O₃(100) (β-gallia structure)", "metal_structure": "bcc", "model": "A clean film on a clean face, at 0 K. It is strained to a common cell with at least six of its atoms to a layer, and never to a smaller one or a multiple of that, even where the two lattices match, so it usually meets the face at many different sites. The work of adhesion is the work to part them, or twice the metal's surface energy if that is less. The contact angle follows from it by the Young–Dupré equation.", "method": "r²SCAN+rVV10 with PAW at 450 eV, in the DFT code. The learned potential PET-MAD searched for the face's reconstruction and the film's placing, and DFT relaxed the lowest that it found, with the ceramic's lower half held and the film's outer layers rigid. There is no dipole correction. Each material's crystal and surface energy, and an insulator's band edges, were calculated once beforehand, and aren't among this design's timed runs.", "check_against_measurements": {"summary": "The work of adhesion was compared with published wetting, mostly read at second hand (Harding 1970, Ogino 1973, Li 1992, Gladkikh 2015, and others). Nearly all is of liquid drops, whose works were divided by 0.78, the median ratio of the liquids' measured tensions to the calculated surface energies. On 46 pairs, changes were 0.73 J/m² off, against 0.84 for predicting none, but changes of substrate alone were no better than predicting none, and Fe, Co and Ni on silica came out about 1 J/m² too low. So the least change is supported only for a change of metal. A single contact angle, fitted to all pairs, does better, at 0.60. Pairs that reacted in the laboratory were left out, though some are allowed here, such as Ti on MgO. The angle was not scored, and the height and the barrier are unchecked. Three pairs that were found later, on Y₂O₃ and BaTiO₃, were missed by 0.4 to 0.6 J/m², and leave those figures nearly as they are. Only 16 of the listed crystals were compared, so the rest are unchecked, as are films of Sb, Bi and compounds.", "properties": {"work of adhesion": {"bar": "missed, with an error in a change of 0.73 J/m² where at most 0.45 was allowed, and 73% of signs right where 80% were needed", "least_change_taken_as_resolved": "0.8 J/m²"}}, "failed": {"a work of adhesion's change between two substrates": "an error in a change of 0.68 J/m², against a bar of 0.45 and 0.60 for predicting no change"}}, "warnings": ["A barrier below about 1 eV may be no barrier at all, since r²SCAN's Fermi level stops near its own conduction edge, which lies up to 0.8 eV below HSE06's."], "work_of_adhesion_J_per_m2": 1.9, "work_to_part_J_per_m2": 1.9, "work_to_part_before_sides_relax_J_per_m2": 4.73, "work_to_part_by_PET_MAD_J_per_m2": 1.17, "given_back_as_sides_relax_J_per_m2": {"film": 0.07, "ceramic": 2.76}, "contact_angle_degrees": 121, "metal_surface_energy_J_per_m2": 3.91, "ceramic_surface_energy_mean_of_both_faces_J_per_m2": 0.88, "first_layer_above_highest_ceramic_atom_angstrom": 1.85, "first_layer_to_nearest_ceramic_atom": {"W–O": {"least_angstrom": 1.87, "mean_angstrom": 2.35, "film_atoms": 10, "film_atoms_near_the_least": 6, "near_means_within_angstrom": 0.35}, "W–Ga": {"least_angstrom": 2.62, "mean_angstrom": 2.96, "film_atoms": 10, "film_atoms_near_the_least": 5, "near_means_within_angstrom": 0.35}}, "in_the_top_angstrom_of_a_cell_of_the_bare_face": "2 O and 2 Ga", "area_angstrom2": 70.3, "film_principal_strains": [0.0471, -0.0501], "angle_as_laid_between_film_shortest_in_plane_bond_and_face_shortest_repeat_degrees": 12.0, "k_mesh": [4, 3, 1], "electron_barrier_with_HSE06_edges_eV": 0.72, "ceramic_HSE06_gap_on_its_mesh_eV": 4.26, "barrier_range_over_the_middle_atoms_eV": 0.83, "barrier_definition": "The bulk's HSE06 conduction edge, lined up on the electrostatic potential at the slab's middle atoms, less the slab's r²SCAN+rVV10 Fermi level. The range is the span of those atoms' line-ups. That span is between single sites of a thin, relaxed slab, and isn't the mean's error. In 173 test designs the innermost atoms alone moved the mean by at most about 0.25 eV.", "bulk_HSE06_and_r2SCAN_edges_seconds_on_16_CPUs": 66, "crystals": ["Ga₂O₃ is indexed in C2/m, with a = 12.210 Å, b = 3.032 Å, c = 5.794 Å, β = 103.8°, as DFT relaxed it."], "structure_relaxed_by_PET_MAD": {"cell_angstrom": [[3.032, 5.794, 0.0], [-9.097, 5.794, 0.0], [0.0, 0.0, 30.047]], "elements": ["O", "O", "O", "O", "O", "O", "O", "O", "Ga", "Ga", "Ga", "Ga", "Ga", "Ga", "Ga", "Ga", "O", "O", "O", "O", "O", "O", "O", "O", "Ga", "Ga", "Ga", "Ga", "Ga", "Ga", "Ga", "Ga", "O", "O", "O", "O", "O", "O", "O", "O", "O", "O", "O", "O", "O", "O", "O", "O", "Ga", "Ga", "Ga", "Ga", "Ga", "Ga", "Ga", "Ga", "O", "O", "O", "O", "O", "O", "O", "O", "Ga", "Ga", "Ga", "Ga", "Ga", "Ga", "Ga", "Ga", "O", "O", "O", "O", "O", "O", "O", "O", "W", "W", "W", "W", "W", "W", "W", "W", "W", "W", "W", "W", "W", "W", "W", "W", "W", "W", "W", "W", "W", "W", "W", "W", "W", "W", "W", "W", "W", "W", "W", "W", "W", "W", "W", "W", "W", "W", "W", "W"], "positions_angstrom": [[-6.066, 11.416, 5.5], [-6.066, 5.622, 5.5], [-0.001, 5.622, 5.5], [-3.034, 5.622, 5.5], [-6.063, 8.907, 5.521], [-3.031, 8.907, 5.521], [0.002, 3.113, 5.521], [-3.031, 3.113, 5.521], [-4.549, 10.165, 5.765], [-4.549, 4.37, 5.765], [1.515, 4.37, 5.765], [-1.517, 4.37, 5.765], [-6.063, 7.26, 6.404], [-3.031, 7.26, 6.404], [0.001, 1.465, 6.404], [0.001, 7.26, 6.404], [-4.548, 7.25, 7.475], [-1.515, 7.25, 7.475], [-7.58, 7.25, 7.475], [-1.515, 1.456, 7.475], [-4.548, 10.197, 7.658], [-4.548, 4.403, 7.658], [1.517, 4.403, 7.658], [-1.515, 4.403, 7.658], [-6.064, 10.16, 8.669], [-6.064, 4.366, 8.669], [0.001, 4.366, 8.669], [-3.032, 4.366, 8.669], [-4.548, 7.35, 9.451], [-1.516, 7.35, 9.451], [-7.581, 7.35, 9.451], [-1.516, 1.556, 9.451], [-6.064, 8.558, 9.529], [-3.032, 8.558, 9.529], [-0.0, 2.764, 9.529], [-3.032, 2.764, 9.529], [-6.064, 5.952, 9.618], [-3.032, 5.952, 9.618], [-0.0, 0.158, 9.618], [0.0, 5.952, 9.618], [-4.569, 7.109, 11.483], [-1.489, 7.112, 11.503], [-7.584, 7.131, 11.464], [-1.52, 1.352, 11.508], [-4.582, 10.24, 11.52], [-4.544, 4.505, 11.465], [1.508, 4.504, 11.588], [-1.478, 4.564, 11.617], [-6.055, 11.503, 11.583], [-6.093, 5.693, 11.573], [0.038, 5.754, 11.635], [-3.047, 5.738, 11.604], [-4.578, 8.676, 12.456], [-4.55, 2.945, 12.37], [1.493, 2.896, 12.468], [-1.485, 2.953, 12.444], [-6.103, 8.576, 13.578], [-3.01, 8.59, 13.476], [0.001, 2.962, 13.603], [-3.041, 2.949, 13.465], [-6.141, 5.608, 13.471], [-3.111, 5.818, 13.54], [0.058, 0.092, 13.471], [0.106, 5.868, 13.728], [-4.711, 5.852, 14.607], [-1.57, 6.036, 14.53], [-7.633, 5.51, 14.666], [1.686, 6.274, 14.63], [-6.322, 8.521, 15.504], [-2.961, 8.605, 15.39], [-0.002, 3.389, 15.544], [-3.049, 3.182, 15.356], [-4.592, 9.561, 15.561], [-4.704, 4.238, 15.592], [3.012, 5.808, 15.876], [-1.74, 4.591, 15.68], [-3.75, 6.935, 15.784], [-1.246, 7.514, 15.633], [-6.358, 6.524, 15.722], [-1.493, 2.087, 15.632], [-4.584, 14.595, 17.781], [-3.345, 12.242, 17.809], [-2.042, 9.969, 17.855], [-8.436, 16.284, 17.864], [-7.361, 13.869, 17.864], [-6.079, 11.63, 17.809], [-1.754, 15.18, 17.83], [-0.646, 12.781, 17.813], [-10.074, 13.334, 17.829], [-5.786, 16.863, 17.958], [-3.786, 15.977, 20.074], [-2.587, 13.682, 20.039], [-1.378, 11.357, 20.067], [-7.762, 17.732, 20.075], [-6.531, 15.398, 20.073], [-5.309, 13.101, 20.06], [-4.101, 10.779, 20.053], [-2.885, 8.467, 20.058], [-9.258, 14.828, 20.066], [-8.043, 12.513, 20.081], [-4.558, 14.542, 22.312], [-3.345, 12.225, 22.312], [-2.132, 9.907, 22.312], [-8.5, 16.281, 22.312], [-7.287, 13.963, 22.312], [-6.074, 11.645, 22.312], [-1.829, 15.122, 22.312], [-0.616, 12.804, 22.312], [-10.016, 13.384, 22.312], [-5.771, 16.86, 22.312], [-3.8, 15.991, 24.547], [-2.587, 13.673, 24.547], [-1.374, 11.356, 24.547], [-7.742, 17.729, 24.547], [-6.529, 15.412, 24.547], [-5.316, 13.094, 24.547], [-4.103, 10.776, 24.547], [-2.89, 8.458, 24.547], [-9.258, 14.832, 24.547], [-8.045, 12.514, 24.547]]}, "structure_relaxed_by_DFT": {"cell_angstrom": [[3.032, 5.794, 0.0], [-9.097, 5.794, 0.0], [0.0, 0.0, 30.047]], "elements": ["O", "O", "O", "O", "O", "O", "O", "O", "Ga", "Ga", "Ga", "Ga", "Ga", "Ga", "Ga", "Ga", "O", "O", "O", "O", "O", "O", "O", "O", "Ga", "Ga", "Ga", "Ga", "Ga", "Ga", "Ga", "Ga", "O", "O", "O", "O", "O", "O", "O", "O", "O", "O", "O", "O", "O", "O", "O", "O", "Ga", "Ga", "Ga", "Ga", "Ga", "Ga", "Ga", "Ga", "O", "O", "O", "O", "O", "O", "O", "O", "Ga", "Ga", "Ga", "Ga", "Ga", "Ga", "Ga", "Ga", "O", "O", "O", "O", "O", "O", "O", "O", "W", "W", "W", "W", "W", "W", "W", "W", "W", "W", "W", "W", "W", "W", "W", "W", "W", "W", "W", "W", "W", "W", "W", "W", "W", "W", "W", "W", "W", "W", "W", "W", "W", "W", "W", "W", "W", "W", "W", "W"], "positions_angstrom": [[-6.066, 11.416, 5.5], [-6.066, 5.622, 5.5], [-0.001, 5.622, 5.5], [-3.034, 5.622, 5.5], [-6.063, 8.907, 5.521], [-3.031, 8.907, 5.521], [0.002, 3.113, 5.521], [-3.031, 3.113, 5.521], [-4.549, 10.165, 5.765], [-4.549, 4.37, 5.765], [1.515, 4.37, 5.765], [-1.517, 4.37, 5.765], [-6.063, 7.26, 6.404], [-3.031, 7.26, 6.404], [0.001, 1.465, 6.404], [0.001, 7.26, 6.404], [-4.548, 7.25, 7.475], [-1.515, 7.25, 7.475], [-7.58, 7.25, 7.475], [-1.515, 1.456, 7.475], [-4.548, 10.197, 7.658], [-4.548, 4.403, 7.658], [1.517, 4.403, 7.658], [-1.515, 4.403, 7.658], [-6.064, 10.16, 8.669], [-6.064, 4.366, 8.669], [0.001, 4.366, 8.669], [-3.032, 4.366, 8.669], [-4.548, 7.35, 9.451], [-1.516, 7.35, 9.451], [-7.581, 7.35, 9.451], [-1.516, 1.556, 9.451], [-6.064, 8.558, 9.529], [-3.032, 8.558, 9.529], [0.0, 2.764, 9.529], [-3.032, 2.764, 9.529], [-6.064, 5.952, 9.618], [-3.032, 5.952, 9.618], [0.0, 0.158, 9.618], [0.0, 5.952, 9.618], [-4.564, 7.116, 11.438], [-1.502, 7.122, 11.439], [-7.595, 7.126, 11.465], [-1.49, 1.359, 11.466], [-4.588, 10.263, 11.508], [-4.547, 4.51, 11.411], [1.512, 4.497, 11.509], [-1.474, 4.538, 11.561], [-6.084, 11.514, 11.647], [-6.091, 5.697, 11.564], [0.034, 5.749, 11.659], [-3.034, 5.716, 11.589], [-4.53, 8.682, 12.421], [-4.51, 2.947, 12.316], [1.552, 2.922, 12.439], [-1.423, 2.937, 12.447], [-6.041, 8.542, 13.525], [-2.962, 8.614, 13.418], [0.079, 3.016, 13.57], [-3.007, 3.01, 13.389], [-6.126, 5.629, 13.436], [-3.122, 5.855, 13.485], [-0.084, -0.024, 13.55], [0.036, 5.972, 13.586], [-4.682, 5.874, 14.581], [-1.568, 6.059, 14.472], [-7.621, 5.559, 14.585], [1.524, 6.031, 14.943], [-6.24, 8.53, 15.462], [-2.911, 8.654, 15.325], [0.192, 3.426, 15.507], [-2.981, 3.183, 15.257], [-4.548, 9.603, 15.5], [-4.652, 4.25, 15.542], [3.281, 6.058, 15.902], [-1.885, 4.678, 15.658], [-3.689, 6.99, 15.728], [-1.191, 7.55, 15.572], [-6.246, 6.536, 15.686], [-1.405, 2.152, 15.584], [-4.436, 14.62, 17.755], [-3.202, 12.274, 17.739], [-1.911, 9.994, 17.761], [-8.301, 16.336, 17.742], [-7.257, 13.932, 17.76], [-5.929, 11.69, 17.763], [-1.636, 15.22, 17.763], [-0.53, 12.823, 17.736], [-9.964, 13.358, 17.73], [-5.603, 16.906, 17.74], [-3.666, 16.015, 19.995], [-2.447, 13.714, 19.971], [-1.231, 11.396, 19.974], [-7.614, 17.772, 19.966], [-6.413, 15.449, 19.976], [-5.186, 13.142, 19.974], [-3.962, 10.823, 19.971], [-2.752, 8.506, 19.976], [-9.129, 14.865, 19.979], [-7.918, 12.547, 19.964], [-4.424, 14.583, 22.214], [-3.211, 12.265, 22.214], [-1.998, 9.948, 22.214], [-8.366, 16.321, 22.214], [-7.153, 14.004, 22.214], [-5.94, 11.686, 22.214], [-1.695, 15.162, 22.214], [-0.482, 12.845, 22.214], [-9.882, 13.424, 22.214], [-5.637, 16.901, 22.214], [-3.666, 16.032, 24.45], [-2.453, 13.714, 24.45], [-1.24, 11.396, 24.45], [-7.608, 17.77, 24.45], [-6.395, 15.452, 24.45], [-5.182, 13.134, 24.45], [-3.969, 10.817, 24.45], [-2.756, 8.499, 24.45], [-9.124, 14.873, 24.45], [-7.911, 12.555, 24.45]]}, "notes_on_the_results": {"warnings": ["The ceramic's top, from which the height is taken, is at its highest O, and 0.37 Å above the bare face's. Of the atoms in its outer 1 Å, 4 of 8 O have risen by 0.14 to 0.39 Å, 3 of 8 Ga have risen by 0.19 to 0.29 Å and 1 of 8 Ga has sunk by 0.18 Å. The rest have kept their heights within 0.1 Å.", "The ceramic itself would cleave for less than the work of adhesion, at 1.76 J/m²."]}, "run_times": ["search of a film's placings with PET-MAD (120 atoms): 133 s on 16 vCPUs (AMD EPYC).", "r²SCAN+rVV10 relaxation of a slab, 6 runs (40 to 120 atoms): 27 to 1,392 s each on 16 vCPUs (AMD EPYC, Intel Xeon).", "r²SCAN+rVV10 levels of a slab (120 atoms): 88 s on 16 vCPUs (AMD EPYC)."]}